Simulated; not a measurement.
{"formula": "K2Sc2PaS6", "space_group": "C2/m", "property": "effective masses", "method": {"name": "r²SCAN+rVV10 without spin–orbit coupling or phonons, as the bare bands' conductivity masses, averaged over each edge's carriers at 300 K", "program": "The DFT code and BoltzTraP2 26.3.1", "known_error": "We have no test on magnets or on bands as narrow as its holes', whose masses depend strongly on the functional, and whose real carriers often hop as small polarons."}, "notes": ["A carrier's mass is the harmonic mean over directions.", "The distance to the next band is the least at one k-point, among the states within 0.1 eV of the edge.", "A density-of-states mass is that of one band with both spins which would hold as many carriers.", "The moments are held in their order, which a real crystal may have lost at 300 K. Another order, even of nearly the same energy, can halve or double a heavy mass.", "Values are capped at 50 mₑ. A heavier mass is only rough, and the interpolation's noise can make it far too light.", "In reality an actinide's 5f bands are much changed by spin–orbit coupling and by correlation, which are left out, so the figures for any edge that is made of them are only a rough guide.", "Coordinates of k are in the reciprocal axes of the conventional cell.", "The remaining notes are on the crystal's structure and ground state.", "Few compounds of Pa have been made, so a missing competing phase is likelier than usual.", "A partly filled 5f shell has several states in r²SCAN, and a calculation can end in one that is up to 0.1 eV per atom above the lowest, with another gap and another ranking of the magnetic orders.", "r²SCAN puts the filled 5f levels of protactinium too high and the empty ones too low, so the real gap may be much wider than r²SCAN's.", "The ground state's two gaps alone don't show whether spin–orbit coupling has inverted the bands.", "With spin–orbit coupling a gap in r²SCAN+rVV10 is usually too narrow, unless the bands are inverted, so it needn't be nearer the real one than the gap without.", "r²SCAN+rVV10 can choose the wrong magnetic order, or give one to a crystal that really has none."], "caution": "Some of these results are doubtful; see the notes after them.", "values": {"electron_mass_mₑ": 1.5, "electron_masses_by_direction_mₑ": {"at 12° from a": 1.1, "along b": 1.6, "at 12° from the normal to the ab plane": 1.8}, "electron_density_of_states_mass_mₑ": 1.8, "effective_density_of_conduction_states_at_300_K_per_cm3": 6e+19, "conduction_bottom_at": "zone-boundary point k = (0.5, 0.5, −0.5)", "distance_to_the_next_conduction_band_of_its_spin_eV": 0.09, "distance_to_the_conduction_bottom_of_the_other_spin_eV": 0.09, "hole_mass_mₑ": 27, "hole_masses_by_direction_mₑ": {"at 2° from a": 15, "along b": 26, "at 2° from the normal to the ab plane": "over 50"}, "hole_density_of_states_mass_mₑ": 8.8, "effective_density_of_valence_states_at_300_K_per_cm3": 6.6e+20, "valence_top_at": "Γ", "distance_to_the_next_valence_band_of_its_spin_eV": 2.31, "distance_to_the_valence_top_of_the_other_spin_eV": 2.23}, "structure": {"cell": {"a": 6.657, "b": 11.61, "c": 7.717, "beta": 106.7}, "sites": [["K", "4g", 0, 0.1657, 0], ["Sc", "4h", 0, 0.3334, 0.5], ["Pa", "2c", 0, 0, 0.5], ["S", "4i", 0.2815, 0, 0.3056], ["S", "8j", 0.2358, 0.1732, 0.6935]], "relaxed_in": "r²SCAN+rVV10", "starting_structure": "a calculated one from the Alexandria database"}, "ground_state": {"method": "r²SCAN+rVV10", "program": "dft", "energy_above_hull_meV_per_atom": 19, "magnetic_order": "ferromagnetic", "kind_of_order_is_decided_in_this_method": false}, "notes_on_the_results": {"notes": ["Holes, whose edge lies at Γ: 15.3 mₑ at 2° from a, 26.0 along b and 120 at 2° from the normal to the ab plane, with a harmonic mean of 26.7. Their density-of-states mass, that of one band with both spins which would hold as many carriers as all their valleys do, is 8.81 mₑ. At the edge's own wavevector, the next band of its spin lies 2.31 eV lower. Among the states within 0.1 eV of the edge, that vertical distance is no smaller. The other spin's edge lies about 2.23 eV lower.", "HSE06 puts the valence top at zone-boundary point k = (0, 1, 0), so the holes' masses may differ from these.", "The gap of these bands, 0.28 eV, is well under HSE06's, 1.63, so their edges may be other states than the real ones, or have other shapes.", "The remaining notes are on the crystal's structure and ground state.", "The ground state's moments on protactinium are the spins alone, without the orbital moments that spin–orbit coupling brings. The real moments on protactinium, and their order, may be quite different, or they may vanish.", "The magnetic order is undecided, since the lowest states are too close to rank with confidence."]}, "run_times": {"this_property": ["r²SCAN+rVV10 single point with band energies, 6 runs (11 atoms, 160 k-points, spin-polarised): from 11 s (bands at 64 k-points) to 80 s (bands at 320 k-points) on 16 vCPUs, summing to 3.3 min.", "BoltzTraP2, band interpolation and Boltzmann transport (11 atoms, 7 bands, 601 irreducible k-points): 25 s on 4 vCPUs (Intel Xeon).", "Together these used 54 vCPU-minutes."]}}